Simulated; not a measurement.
{"formula": "Mg4In3Ga3", "space_group": "I-43d", "property": "orbital make-up of the electronic states", "method": {"name": "r²SCAN, with Löwdin's projections of the states", "program": "our DFT code", "known_error": "In our tests on 61 crystals, our DFT code and VASP agreed within 0.05 eV on a centre and 1 point on a share nine times in ten, but another choice of orbitals often changes a share by 10 to 60% of itself, and typically moves a centre by 0.1 eV, or by 0.3 for an early metal's d and 0.7 for a metal's p."}, "notes": ["Our DFT code projects the states on free atoms' orbitals, made orthogonal by Löwdin's method, and our own script averages over energy, so counts and shares are approximate.", "A shell's centre is the mean energy of the middle 80% of its filled states, over all its element's atoms, and its marks are the means around their 10% and 90% points. Its count includes its share of the bonds, so a formally empty shell has one too.", "Energies are from the Fermi level, and states are counted down to −17 eV. A shell may have gaps between its marks, so its centre is a mean and needn't be a level. Weight in a distant band can pull a mark far out, and the centre too.", "Densities of states are of both spins, and are converged to about 5%, except beside narrow peaks and in dips. Those at the Fermi level are averaged over about 0.1 eV, so beside a steep edge they take in its tail.", "The rest of the states lies in shells that aren't named, such as most elements' outer s, or in no orbital, as between the atoms. Most metals' empty p shells aren't projected on, so their neighbours' counts and shares take in part of that weight.", "These states are calculated without spin–orbit coupling, which would split In 5p."], "values": {"filled_shells": {"In 5s": {"electrons_per_atom": 1.3, "centre_eV": -5.6, "lower_mark_eV": -8.9, "upper_mark_eV": -1.4}, "In 5p": {"electrons_per_atom": 2.4, "centre_eV": -3.4, "lower_mark_eV": -7.9, "upper_mark_eV": -0.8}, "Ga 4s": {"electrons_per_atom": 1.4, "centre_eV": -6.38, "lower_mark_eV": -9.1, "upper_mark_eV": -1.7}, "Ga 4p": {"electrons_per_atom": 2.7, "centre_eV": -3.21, "lower_mark_eV": -6.8, "upper_mark_eV": -0.9}}, "states_at_the_fermi_level_per_eV_per_atom": 0.31, "mean_states_per_eV_per_atom_in_ranges_from_the_fermi_level": {"−1.5 to 0 eV": 0.32, "−0.3 to 0 eV": 0.31, "0 to 0.3 eV": 0.34, "0 to 1.5 eV": 0.44}, "shares_at_the_fermi_level_percent": {"In 5p": 27, "Ga 4p": 26, "In 5s": 13, "Ga 4s": 12, "the rest": 22}, "states_at_the_fermi_level_per_eV_per_atom_of_its_element": {"In 5s": 0.13, "In 5p": 0.28, "Ga 4s": 0.12, "Ga 4p": 0.27}}, "structure": {"cell": {"a": 9.563}, "sites": [["Mg", "16c", 0.1047, 0.1047, 0.1047], ["In", "12a", 0.375, 0, 0.25], ["Ga", "12b", 0.875, 0, 0.25]], "relaxed_in": "r²SCAN", "starting_structure": "a calculated one from the Alexandria database"}, "ground_state": {"method": "r²SCAN", "program": "our DFT code", "energy_above_hull_meV_per_atom": 104, "magnetic_order": "none"}, "notes_on_the_results": {"notes": ["Within 1.5 eV of the Fermi level the density of states, per eV and atom and averaged over about 0.1 eV, is highest (0.51) at +1.10 eV. Within 1.5 eV of the Fermi level it is lowest (0.26) at −0.45 eV."]}, "run_times": {"this_property": ["Our DFT code, r²SCAN single point with density of states (20 atoms, 6×6×6 k-mesh, 10×10×10 k-mesh for the density of states): 64 s on 16 vCPUs (Intel Xeon)."]}}